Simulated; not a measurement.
{"formula": "TiRuSi", "space_group": "Pnma", "property": "Raman spectrum", "method": {"name": "harmonic modes at Γ, from force constants by perturbation theory in r²SCAN", "program": "The DFT code, with our own scripts for the modes and their symmetries", "known_error": "In our tests on 8 metals, half of 23 measured Raman lines were met within 2.1%, but three were 13 to 15% off."}, "notes": ["Only a few kinds of bond are examined in naming a mode's motion, so it may also stretch others.", "The lines' areas aren't calculated.", "The k-points can move a metal's low modes far: in our tests a denser mesh raised one by half in one metal, and made a large imaginary one real in another.", "The remaining notes are on the crystal's structure and ground state.", "The crystal lies 55 meV per atom above another structure of this formula, a measured one (COD 1523929) in space group Ima2.", "A real form can lie above another if it is made at high pressure or temperature. DFT can also misrank two forms, as r²SCAN puts rutile above anatase, and hcp Co above bcc."], "caution": "Some of these results are doubtful; see the notes after them.", "values": {"lines_allowed_by_symmetry": 18, "strongest_line_cm-1": null, "strongest_line_percent_of_area": null, "strongest_line_efficiency_1e-9_per_cm_per_sr": null, "total_efficiency_1e-9_per_cm_per_sr": null, "lines": [{"frequency_cm-1": 98, "symmetry": "Ag", "kinetic_energy_and_motion": "Ru 47%, Ti 31%, Si 22%"}, {"frequency_cm-1": 142, "symmetry": "B1g", "kinetic_energy_and_motion": "Ti 43%, Ru 39%, Si 18%"}, {"frequency_cm-1": 165, "symmetry": "B3g", "kinetic_energy_and_motion": "Ru 73%, Ti 16%"}, {"frequency_cm-1": 165, "symmetry": "Ag", "kinetic_energy_and_motion": "Ti 96%"}, {"frequency_cm-1": 177, "symmetry": "B2g", "kinetic_energy_and_motion": "Ru 93%"}, {"frequency_cm-1": 192, "symmetry": "B2g", "kinetic_energy_and_motion": "Ti 66%, Si 17%, Ru 17%"}, {"frequency_cm-1": 195, "symmetry": "Ag", "kinetic_energy_and_motion": "Ru 76%"}, {"frequency_cm-1": 205, "symmetry": "Ag", "kinetic_energy_and_motion": "Ru 56%, Ti 42%"}, {"frequency_cm-1": 226, "symmetry": "B3g", "kinetic_energy_and_motion": "Ti 84%"}, {"frequency_cm-1": 240, "symmetry": "B1g", "kinetic_energy_and_motion": "Ru 54%, Ti 46%"}, {"frequency_cm-1": 241, "symmetry": "B2g", "kinetic_energy_and_motion": "Ru 74%, Ti 22%"}, {"frequency_cm-1": 262, "symmetry": "B2g", "kinetic_energy_and_motion": "Ti 96%"}, {"frequency_cm-1": 331, "symmetry": "Ag", "kinetic_energy_and_motion": "Si 75%, Ti 19%; stretches Ru–Si"}, {"frequency_cm-1": 344, "symmetry": "B2g", "kinetic_energy_and_motion": "Si 85%; stretches Ru–Si"}, {"frequency_cm-1": 404, "symmetry": "Ag", "kinetic_energy_and_motion": "Si 85%; stretches Ru–Si"}, {"frequency_cm-1": 421, "symmetry": "B2g", "kinetic_energy_and_motion": "Si 91%; stretches Ru–Si"}, {"frequency_cm-1": 423, "symmetry": "B3g", "kinetic_energy_and_motion": "Si 88%; stretches Ru–Si"}, {"frequency_cm-1": 437, "symmetry": "B1g", "kinetic_energy_and_motion": "Si 82%; stretches Ru–Si"}], "optical_modes_by_where_symmetry_allows_them": {"Raman": "6Ag + 3B1g + 6B2g + 3B3g", "infrared": "5B1u + 2B2u + 5B3u", "neither Raman nor infrared": "3Au"}}, "structure": {"cell": {"a": 6.122, "b": 3.973, "c": 7.114}, "sites": [["Ti", "4c", 0.0086, 0.25, 0.1922], ["Ru", "4c", 0.163, 0.25, 0.5559], ["Si", "4c", 0.2775, 0.25, 0.8796]], "relaxed_in": "r²SCAN", "starting_structure": "a calculated one from the Materials Project"}, "ground_state": {"method": "r²SCAN", "program": "dft", "energy_above_hull_meV_per_atom": 55, "magnetic_order": "none"}, "notes_on_the_results": {"notes": ["In r²SCAN the crystal has no gap, so any laser would be in resonance.", "A separate calculation of its harmonic spectrum, by frozen waves, found no imaginary mode at its own wavevectors."]}, "run_times": {"this_property": ["r²SCAN DFPT Γ-point phonons with their ground state (12 atoms, 540 k-points): 13 min on 16 vCPUs (AMD EPYC)."]}}